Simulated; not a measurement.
{"formula": "NaMn5Cl12", "space_group": "C2/m", "property": "refractive index and optical absorption", "method": {"name": "r²SCAN+U+rVV10 by independent particles, moved to HSE06's gap, without excitons, local fields, phonons or spin–orbit coupling", "program": "dft", "known_error": "We have no test on magnets, and in our tests on 54 other crystals with direct gaps over 1.2 eV, it missed the refractive index measured below the gap by 3% on average."}, "notes": ["Those differ slightly, which adds to the error of any difference between the runs, and can by itself fail a check.", "HSE06 can hold up moments and open a false gap in a compound that is really a metal, as many with one d electron or a mixed valence are.", "The onsets share the error of HSE06's gap. We have no test on such magnets, and in our tests on 44 magnetic insulators of 3d metals HSE06 missed the measured gap by 0.7 eV on average.", "Coordinates of k are in the reciprocal axes of the conventional cell.", "The remaining notes are on the crystal's structure and ground state.", "In our tests on five chlorides and bromides, the gap in r²SCAN with a U was up to 1.5 eV too narrow.", "r²SCAN+U+rVV10 can choose the wrong magnetic order, or give one to a crystal that really has none."], "caution": "Some of these results are doubtful; see the notes after them.", "structure": {"cell": {"a": 6.383, "b": 11.152, "c": 11.777, "beta": 80.23}, "sites": [["Na", "2a", 0, 0, 0], ["Mn", "2d", 0, 0.5, 0.5], ["Mn", "4g", 0, 0.3349, 0], ["Mn", "4h", 0, 0.1664, 0.5], ["Cl", "4i", 0.1283, 0, 0.6204], ["Cl", "4i", 0.3224, 0, 0.1223], ["Cl", "8j", 0.1292, 0.3334, 0.6189], ["Cl", "8j", 0.227, 0.1807, 0.8805]], "relaxed_in": "r²SCAN+U+rVV10 (U = 1.7 eV on Mn)", "starting_structure": "a calculated one from the Alexandria database"}, "values": {"refractive_index_at_long_wavelengths": 2.4, "electronic_permittivity": 5.75, "refractive_index_at_589_nm": 1.79, "refractive_index_at_589_nm_by_polarisation": {"at 26° from c": 1.56, "at 41° from b": 1.84, "at 30° from a": 1.96}, "birefringence_at_long_wavelengths": 1.112, "birefringence_at_589_nm": 0.396, "abbe_number": null, "onset_of_direct_absorption_at_1_per_μm_eV": 0.59, "onset_above_band_gap_eV": 0.02, "onset_of_direct_absorption_at_10_per_μm_eV": 0.62, "direct_absorption_at_589_nm_per_μm": 1.7, "efficiency_of_an_ideal_solar_cell_0.5_μm_thick_by_direct_absorption_percent": 13.0}, "ground_state": {"method": "r²SCAN+U+rVV10", "program": "dft", "energy_above_hull_meV_per_atom": 10, "magnetic_order": "ferromagnetic", "kind_of_order_is_decided_in_this_method": false}, "notes_on_the_results": {"notes": ["Every transition is moved up by 0.41 eV, which makes the least direct gap 0.59 eV, as in HSE06. The band gap in HSE06 is 0.56 eV, and without phonons nothing is absorbed between the two. The calculated cell is nearly 3 copies of a smaller one, whose bands it folds together, so the least direct gap here may be an indirect gap of that smaller cell.", "The transition across r²SCAN+U+rVV10's least direct gap, at a point near k = (0.22, 0.31, 0.33) in this cell's folded zone, is weak: its Kane energy 2|p|²/m is 0.03 eV, as a mean over polarisations. No transition at that point up to 3.0 eV higher has a mean Kane energy of 1 eV. But absorption is strong just above that gap, so the transition across the least direct gap doesn't describe the edge.", "Some polarisation reaches 1 per μm at 0.59 eV, and at 0.80 eV all of them do, a spread of 0.22 eV. The first polarisation lies at 29° from a and the last at 51° from c, 50° apart.", "Up to 8 eV, the mean ε₂, smoothed by 0.1 eV, has peaks of 6.1 at 0.7 eV, 0.98 at 2.0 eV, 1.6 at 2.6 eV and 1.1 at 3.1 eV.", "Light of 589 nm lies above the direct gap, so the index there is the real part of a complex one, which we haven't tested and which can change fast with the wavelength. The mean index doesn't rise from 656 nm to 486, where it is 2.08 and 1.92, so it has no Abbe number.", "Sunlight (AM1.5G) offers 64.2 mA/cm² above the band gap of 0.56 eV, of which a film 500 nm thick on a mirror, with no reflection at its front, absorbs 48.7. With only the radiative loss of a perfect absorber with that gap, a film's efficiency would be 13.0%. That is as uncertain as the absorption near the edge.", "The shift exceeds the gap that it corrects, so the strength of the absorption near the edge is uncertain. Where that absorption is strong, the index is uncertain too, even at long wavelengths. In a magnet one shift for all transitions is crude, and those within an ion's own shell, which colour many such crystals, are missing. Its magnetic order, with its orbitals, has less symmetry than the given structure, and so adds to any difference between polarisations. Domains, or warmth, would average that part out. Local fields would lower the index and the absorption most for light polarised perpendicular to its layers. In our tests on four layered semiconductors, that index less the one within the layers was 0.2 to 0.6 too high, so a large birefringence may be half the real one, and a small one many times too small or of the wrong sign.", "The remaining notes are on the crystal's structure and ground state.", "A distortion to a lower symmetry strains the crystal by up to 1.2% and shifts atoms by up to 0.07 Å, which is averaged out in the structure that is given."]}, "run_times": {"this_property": ["HSE06 single point with band energies, 2 runs (18 atoms, 24 k-points, spin-polarised): 1.7 min (bands at 10 k-points) and 2.3 min (bands at 14 k-points) on 16 vCPUs (AMD EPYC).", "PBEsol+U single point, 2 runs (18 atoms, 12 k-points, spin-polarised): 13 to 18 s each on 4 vCPUs (Intel Xeon).", "PBEsol+U search for the lowest filling of the orbitals (18 atoms, 12 k-points, spin-polarised, light settings): 33 s on 4 vCPUs (Intel Xeon 6975P-C).", "HSE06 single point with band energies (18 atoms, 24 k-points, bands at 10 k-points, spin-polarised): 14 min on 16 vCPUs (AMD EPYC).", "r²SCAN+U+rVV10 single point with independent-particle optics (18 atoms, 108 k-points, 198 bands, k·p interpolation between the k-points, spin-polarised): 2.8 min on 16 vCPUs (Intel Xeon).", "r²SCAN+U+rVV10 single point with independent-particle optics (18 atoms, 108 k-points, 1 k-point for the optics, 48 empty bands, spin-polarised): 3.0 min on 16 vCPUs (Intel Xeon).", "Together these used 6.3 vCPU-hours."]}}